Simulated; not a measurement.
{"formula": "V2Ga3", "space_group": "P4/m", "property": "magnetic moments under pressure", "method": {"name": "r²SCAN, from cells of slightly less and more volume with the shape and atoms relaxed, at 0 K", "program": "dft", "known_error": "In our tests of r²SCAN on three strongly magnetic metals, the net moment's fall with pressure was within 12% of the measured one in two of them, but three times too small in YFe₂, and in 29 crystals whose d ln m/d ln V was 1 or more, another meta-GGA found no magnetic order in half, and typically differed by a factor of two in the rest."}, "notes": ["r²SCAN can give V, Cr or Mn moments that are too large, or that the real metal lacks, and may then make it far too soft. In one test, on ten metals in which a third or more of the atoms were of those elements and had at least 1 μB, three bulk moduli were 24 to 43% below the measured ones, and the rest within 18%."], "caution": "The crystal's structure or ground state is in some doubt; see the notes after the results.", "structure": {"cell": {"a": 5.973, "c": 4.012}, "sites": [["V", "4j", 0.1986, 0.3768, 0], ["Ga", "1a", 0, 0, 0], ["Ga", "1d", 0.5, 0.5, 0.5], ["Ga", "4k", 0.1051, 0.684, 0.5]], "relaxed_in": "r²SCAN", "starting_structure": "a calculated one from the Alexandria database"}, "values": {"log_moment_slope_with_log_volume": 3.29, "hydrostatic_bulk_modulus_GPa": 123}, "ground_state": {"method": "r²SCAN", "program": "dft", "energy_above_hull_meV_per_atom": 78, "magnetic_order": "antiferromagnetic"}, "notes_on_the_results": {"notes": ["With 2% less and more volume (steps of 0.02 in ln V), and the shape and atoms relaxed, in the same magnetic order, the pressure changes by +2.60 and −2.34 GPa, which is a bulk modulus of 123 GPa. Each 1% of volume changes a by 0.34% and c by 0.31%.", "The integral of the spin density's size, which is 0.54 μB per atom, changes by −6.46% when squeezed and by +6.69% when stretched, so d ln m/d ln V is 3.29.", "The remaining notes are on the crystal's structure and ground state.", "Only some starts reach its moments, and DFT often gives such a metal moments that the real one lacks, so this one's may not be real."]}, "run_times": {"this_property": ["r²SCAN relaxation in a fixed cell, 5 runs (20 atoms, 300 k-points, spin-polarised): from 23 s (3 steps) to 37 s (2 steps) on 16 vCPUs, summing to 2.5 min."]}}